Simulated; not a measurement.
{"fragment": "SiH", "formula": "SiH", "covered_by": "SiCl*, 8 in the cell, or 7.1 a nm²", "face": "Mo(110)", "about": "Part of a network of reactions for the thermal atomic layer deposition of Mo on itself. The slab was cut from the crystal at rev-vdW-DF2's lattice (a = 3.149 Å), and is 6.7 Å thick, with its lowest 50% of atoms held. In rev-vdW-DF2's tests of this slab with Cl, CO and an adatom, a finer k-mesh than the energies' moved an energy of adsorption by up to 0.03 eV (1.5%), a wider cell (where the site was the same) by 0.02 eV (0.8%), and more held layers by 0.02 eV (0.9%), where the percentages are of those energies' mean size. ", "method": "Plane-wave PAW DFT in our DFT code. rev-vdW-DF2 made the structures and vibrations, from starts that learned potentials proposed, and r²SCAN+rVV10, optB88-vdW and RPBE are single points on those structures. optB88-vdW is close kin to rev-vdW-DF2, so their agreement shows little. RPBE has no dispersion, so it binds large fragments too weakly, to the slab and to each other. A star marks what is adsorbed. Energies are electronic, with no zero-point energy unless they say so. PET-MAD ran with D3 dispersion. The slab is Mo64, with its lowest 32 atoms held, in a cell of 1.12 nm² by 25 Å, with a dipole correction. Its k-mesh is 2×2 shifted for structures and 3×3 for energies, which are extrapolated from a Gaussian smearing of 0.2 eV. Each energy had a search for lower electronic states. rev-vdW-DF2's also tested for a magnet, and the other methods have spin only where it found one. In a bond or a structure the slab's atoms are marked (s) and the layer's (l), and z is from the slab's highest atom under the layer alone. Atoms count as bonded within 1.22 times the sum of their covalent radii plus 0.1 Å, and hollows of different stacking aren't told apart. Wavenumbers are with the slab held still, so by the reduced mass the stretch of a bond to one of its atoms is too low, by up to about half where that atom is much the lighter. The layer is held still too, so the stretch of a heavy atom's bond to one of its light atoms can be several times too low. The layer's copies are spectators, and whatever the equation names is added to them. Every structure has that same count, which stay whole on the slab but are arranged anew, and its energy is taken against the layer alone, as its own search arranged it, which needn't be the lowest way. What is added can squeeze the spectators into the rest of a small cell, which can cost more than on a wide face at this coverage. Only a metal atom that is added, bare or in a complex, may bond to spectators, and not if one of its ligands is their like. Any other bond to one counts as another species, and so as another step. Whether such a layer would form, or last at a process's temperature, isn't tested here.", "the_layer_alone_in_rev-vdW-DF2": {"copies_by_their_bonds": {"Si to 4 Mo": 8}}, "known_errors": ["Against 9 binding energies of H, O and small molecules on Ru, Rh and Ir, derived from measurements, the mean absolute error was 0.33 eV (29% of the mean size) in rev-vdW-DF2, 0.49 (43%) in r²SCAN+rVV10, 0.33 (29%) in optB88-vdW and 0.29 (25%) in RPBE. In rev-vdW-DF2, all of them were too strong. RPBE's error is mostly that of NH₃ and two alkanes, which it binds too weakly or not at all. In rev-vdW-DF2, 7 differences between them of over 0.2 eV (0.61 on average) were 25% off, and 100% had the right sign. So rev-vdW-DF2 missed our pass mark (0.2 eV and 25%, with differences under 50% off and 85% right in sign). Trends between faces are barely tested. No measured case had a halogen, a precursor or a large ligand, or was on Mo or a compound.", "That check is of clean faces. Among spectators only two values were checked, water's binding among O on Ru and CO's barrier to burning among O on Rh (with 0.44 of a layer, against the measured 0.5), and the mean absolute error was 0.18 eV (20% of the mean size) in rev-vdW-DF2, 0.33 (37%) in r²SCAN+rVV10, 0.18 (21%) in optB88-vdW and 0.27 (30%) in RPBE. These are too few for a pass.", "A lower arrangement may exist. A fragment that is no step's reactant has seldom had such a start.", "Of 161 random states and tops on covered faces, a search twice as long from another seed found one lower by over 0.1 eV for 29 (18%), by 1.12 eV at most, and only a higher one for 25. It found one for 1 of the 2 that had none.", "In 14 random cases with no spin in the narrower cells, VASP's r²SCAN+rVV10 gave the saddles' heights over their two ends within 0.008 eV of this program's on average (1.0% of their mean size), and 0.04 eV at worst."], "search": "The learned potential PET-MAD relaxed 56 starts, and then 32 changes to the lowest. Some were set aside, as a spectator broke up (25 starts); it bonded to a spectator (21 starts); it broke up (1 start). Another learned potential relaxed the lowest again. DFT relaxed 2 of the proposed structures.", "reaction": "SiH4(g) → SiH* + 1.5 H2(g)", "its_energy_eV": {"covered": {"rev-vdW-DF2": -0.85, "r²SCAN+rVV10": -1.01, "optB88-vdW": -0.59, "RPBE": -0.23, "range": "0.78 eV, 116% of their mean size (0.42 eV without RPBE)", "signs": "agree"}, "clean": {"rev-vdW-DF2": -1.5, "r²SCAN+rVV10": -1.63, "optB88-vdW": -1.39, "RPBE": -1.2}}, "rise_from_the_clean_face_eV": {"rev-vdW-DF2": 0.65, "r²SCAN+rVV10": 0.61, "optB88-vdW": 0.8, "RPBE": 0.97, "range": "0.36 eV, 48% of their mean size (0.19 eV without RPBE)", "signs": "agree"}, "in_rev-vdW-DF2": {"bonded": "Si to 4 Mo", "bonded_on_the_clean_face": "Si to 4 Mo", "bonds_to_the_slab_Å": {"Si1–Mo(s)": [2.46, 2.47, 2.63, 3.13]}, "own_bonds_Å": {"Si1–H2": 1.49}, "bader_charge_e": -0.08, "bader_charges_e": {"Si1": 0.51, "H2": -0.59}, "work_function_eV": {"the_layer_alone": 5.35, "with_it": 5.27}, "wavenumbers_cm-1": "122 237 366 481 612 2162", "to_the_nearest_spectators_Å": ["Si1–Si(l) 3.06", "Si1–Si(l) 3.14", "Si1–Si(l) 3.46"], "structure_Å": "Si1 0.00 0.00 1.80; H2 -0.07 0.05 3.29; Mo(s) 1.53 -1.07 -0.04; Mo(s) 0.63 1.49 -0.07; Mo(s) -1.17 -1.07 -0.07; Mo(s) -2.09 1.48 0.00; Si(l) 1.45 2.69 1.86; Si(l) -2.29 -2.14 1.82; Si(l) 2.94 -1.83 1.87"}, "run_times": ["a search for a fragment's layers with the learned potential PET-MAD (96 atoms): 3,841 s on 16 vCPUs (AMD EPYC).", "anneals by molecular dynamics, and relaxations with a learned potential, and not DFT (80 atoms): 111 s on one shared H100.", "relaxations with a learned potential, and not DFT, 2 runs (80 to 82 atoms): 1 to 2 s each on one shared H100.", "rev-vdW-DF2 relaxation of a slab in our DFT code, 6 runs (80 to 82 atoms): 42 to 163 s each on 16 vCPUs (AMD EPYC, Intel Xeon).", "rev-vdW-DF2 single point on a slab in our DFT code, with a search for lower electronic states, 3 runs (80 to 82 atoms): 27 to 260 s each on 16 vCPUs (AMD EPYC).", "a search for a fragment's poses with the learned potential PET-MAD (66 atoms): 51 s on 16 vCPUs (AMD EPYC).", "a search for a fragment's poses among spectators with the learned potential PET-MAD (82 atoms): 346 s on 16 vCPUs (Intel Xeon).", "r²SCAN+rVV10 single point on a slab in our DFT code, with a search for lower electronic states, 2 runs (80 to 82 atoms): 116 to 343 s each on 16 vCPUs (AMD EPYC, Intel Xeon).", "optB88-vdW single point on a slab in our DFT code, with a search for lower electronic states, 2 runs (80 to 82 atoms): 50 to 116 s each on 16 vCPUs (AMD EPYC).", "RPBE single point on a slab in our DFT code, with a search for lower electronic states, 2 runs (80 to 82 atoms): 42 to 63 s each on 16 vCPUs (AMD EPYC, Intel Xeon).", "rev-vdW-DF2 force constants of an adsorbate by finite differences in our DFT code (82 atoms): 218 s on 16 vCPUs (AMD EPYC)."]}